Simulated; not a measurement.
{"formula": "Zr2Pd4Pt", "space_group": "C2/m", "property": "electric field gradients and quadrupole couplings", "method": {"name": "r²SCAN", "program": "our DFT code", "known_error": "These runs use's own PAW data, which differ from the ground state's."}, "notes": ["The gradients are for atoms at rest. Vzz is the tensor's principal value of largest size. A coupling is the size of eQVzz/h, for the isotope's tabulated quadrupole moment Q (Stone, IAEA, INDC(NDS)-0833, 2021). A site's number counts its element's sites in the structure's order.", "Spin–orbit coupling is left out, which can move the gradients at and beside Pt. In our tests it moved some heavy elements' by next to nothing, and Bi's in Bi₂Se₃ by over half.", "We haven't compared a gradient at Pt with measurement, so the known error doesn't cover it."], "caution": "Some of these results are doubtful; see the notes after them.", "structure": {"cell": {"a": 9.207, "b": 3.902, "c": 6.487, "beta": 96.42}, "sites": [["Zr", "4i", 0.4218, 0, 0.2686], ["Pd", "4i", 0.1373, 0, 0.4235], ["Pd", "4i", 0.2861, 0, 0.8583], ["Pt", "2a", 0, 0, 0]], "relaxed_in": "r²SCAN", "starting_structure": "a calculated one from the Alexandria database"}, "values": {"sites": {"Zr": {"Vzz_1e21_V_per_m2": 2.81, "asymmetry": 0.52, "isotope": "91Zr", "quadrupole_coupling_size_MHz": 12.0, "highest_NQR_line_MHz": 3.42}, "Pd1": {"Vzz_1e21_V_per_m2": 3.91, "asymmetry": 0.77, "isotope": "105Pd", "quadrupole_coupling_size_MHz": 62.4, "highest_NQR_line_MHz": 17.1}, "Pd2": {"Vzz_1e21_V_per_m2": 4.15, "asymmetry": 0.33, "isotope": "105Pd", "quadrupole_coupling_size_MHz": 66.2, "highest_NQR_line_MHz": 19.5}, "Pt": {"Vzz_1e21_V_per_m2": -35.3, "asymmetry": 0.12, "Vzz_axis": "at 88° to its shortest bond (to Zr)"}}}, "ground_state": {"method": "r²SCAN", "program": "our DFT code", "energy_above_hull_meV_per_atom": 86, "magnetic_order": "none"}, "notes_on_the_results": {"notes": ["By Löwdin's projections in our DFT code, Pt's d orbitals hold 9.03 electrons, and dxy + dx²−y² − (dxz + dyz)/2 − dz² is −0.08, with z along the axis of Vzz. These counts move charge from anions to cations, so they compare only between sites with like neighbours, and to about 0.03 electron. A positive imbalance makes Vzz more positive, but uneven p orbitals, which aren't counted, often outweigh it.", "The gradient at Pd1, Pd2 and Pt is what is left of large parts that cancel. In our repeats of gradients over 0.3 × 10²¹ V/m² that passed our other checks, our DFT code's and VASP's sizes differed by over a quarter at 3 of 36 sites of Pd.", "At Zr, Pd1 and Pd2, a coarser mesh of k-points may change the gradient by up to a quarter, or by 0.04 × 10²¹ V/m² where it is small."]}, "run_times": {"this_property": ["Our DFT code, r²SCAN single point with electric field gradients (7 atoms, 3,600 k-points): 86 s on 16 vCPUs (Intel Xeon).", "Our DFT code, r²SCAN single point with electric field gradients on a coarser k-mesh as a check (7 atoms, 1,620 k-points): 72 s on 4 vCPUs (Intel Xeon).", "Our DFT code, r²SCAN single point (7 atoms, 784 k-points): 13 s on 16 vCPUs (AMD EPYC).", "Together these used 31 vCPU-minutes."]}}